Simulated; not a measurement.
{"material": "amorphous Hf₇₆Y₁₈La₆ oxynitride with 24% N", "nominal_atomic_percent": {"Hf": 28.37, "La": 2.24, "N": 15.04, "O": 47.63, "Y": 6.72}, "how_its_cells_were_made": "The learned potential PET-MAD-S 1.6 cooled 6 melts of about 100 atoms (starting temperature 4300 to 4500 K) at 95 to 300 K/ps, with its pressure corrected to DFT's, to 45% of their starting temperature, and then to 300 K in a few ps. VASP, in r²SCAN+rVV10 without spin, then relaxed each glass's atoms and volume at 0 K. Springs kept the hot anions from pairing. So fast a quench leaves more disorder than a real glass has, and the composition may really crystallise or unmix.", "cells": 6, "density": {"method": "The volume that VASP's r²SCAN+rVV10 gave after the learned potential's quench.", "known_error": "It was 4% from the measured density (root mean square) in 45 oxide glasses and dense films.", "g_per_cm3": 8.59}, "thermal_conductivity": {"method": "Calculated by the harmonic theory of Allen and Feldman, in r²SCAN+rVV10 without spin, by our plane-wave PAW DFT code. That relaxed each cell's atoms again at its volume, to 0.003 eV/Å, and found its force constants by perturbation theory, at 500 eV and Γ. They were interpolated to 4×4×4 wavevectors, with the long-ranged forces of the Born charges. A mode's diffusivity sums its couplings to the others by the heat flux, and we gave that sum's delta function a Gaussian's standard deviation of 1 to 1.1 meV, which is four spacings of the lower half of the modes. The modes have Bose–Einstein statistics, and the structure is frozen at every temperature. Anharmonicity, the long free paths of sound waves, any electrons' heat and a film's interfaces are left out.", "known_error": "It usually reads low, and it failed its check on films. For about 55 bulk oxide glasses at room temperature, it gave a median 0.8 of the measured value, and 0.65 to 1.1 for eight in ten. About a quarter of those were measured as diffusivities, which we multiplied by our own heat capacities. For 19 oxide and nitride films the median was 0.8 too, but that range was 0.5 to 1.6, and it predicted the changes between one laboratory's films no better than assuming none. In–Zn and In–Ga–Zn oxides read 0.45 to 0.75, and no oxide of Hf or Zr could be checked. Other temperatures are nearly unchecked, and the cold values can be much lower still, as Si₃N₄'s was at 100 K.", "numerical_tests": "In tests on three to fourteen oxide cells each, other k-points, a higher cutoff or HSE06 moved the value at 300 K by under 2%. Twice the atoms moved Al₂O₃'s by 2%, and SiO₂'s by −1 ± 8%. VASP's force constants, with our own sum, agreed within 3% in two cells.", "cautions": ["Some of these results are doubtful; see the notes after them."], "at_300_k_w_per_m_k": 0.791, "its_standard_error_over_the_cells": 0.01, "by_cell_at_300_k_w_per_m_k": {"1": 0.857, "2": 0.777, "3": 0.791, "4": 0.78, "5": 0.774, "6": 0.767}, "thermal_diffusivity_at_300_k_mm2_per_s": 0.332, "by_temperature_w_per_m_k": {"100 K": 0.413, "150 K": 0.555, "200 K": 0.661, "250 K": 0.737, "300 K": 0.791, "400 K": 0.858, "500 K": 0.895, "600 K": 0.917}, "notes_on_the_results": {"cautions": ["In cell 6, some interpolated modes away from Γ are imaginary, and are left out."]}}, "minimum_thermal_conductivity": {"method": "Cahill and Pohl's formula, for comparison, with the speeds of sound from Voigt's averages of VASP's r²SCAN+rVV10 elastic constants. For those a learned potential proposed how the ions follow a strain.", "known_error": "For about 75 oxides and nitrides, the value at 300 K was a median 1.0 times the measured one, and 0.7 to 1.6 for eight in ten. Such cells' Young's moduli average about a fifth under the measured ones, so the speeds are probably a tenth low.", "longitudinal_and_transverse_speeds_km_per_s": [4.67, 2.45], "at_300_k_w_per_m_k": 0.86, "at_high_temperature_w_per_m_k": 0.94}, "thermodynamics": {"method": "Our harmonic sums over the same r²SCAN+rVV10 modes of our DFT code, at constant volume.", "known_error": "They weren't checked against measurements. They leave out anharmonicity, expansion, the glass transition and the configurational entropy.", "heat_capacity_j_per_g_k": {"100 K": 0.124, "150 K": 0.179, "200 K": 0.222, "250 K": 0.254, "300 K": 0.278, "400 K": 0.307, "500 K": 0.324, "600 K": 0.334}, "vibrational_entropy_at_300_k_j_per_k_and_mole_of_atoms": 21.4, "zero_point_energy_mev_per_atom": 64.6}, "vibrations": {"method": "Our sums over the same harmonic r²SCAN+rVV10 modes and Allen–Feldman diffusivities of our DFT code, with the cells pooled. A participation ratio is 1 where all atoms share a mode's energy equally.", "known_error": "They weren't checked against measurements. In four cells of various glasses, VASP's wavenumbers agreed within about 5 cm⁻¹ (root mean square). So small a cell describes the lowest band poorly, and overstates a localised mode's participation ratio.", "columns": ["per cent of the modes", "their mean diffusivity in mm²/s", "per cent of the conductivity at 300 K", "their mean participation ratio at Γ", "per cent of the infrared intensity at Γ, by the Born charges of every cell"], "by_wavenumber_per_cm": {"0 to 50": [2.0, 0.787, 6.3, 0.19, 0.2], "50 to 100": [9.1, 0.468, 16.5, 0.26, 0.9], "100 to 150": [11.5, 0.394, 17.2, 0.28, 1.6], "150 to 200": [10.1, 0.334, 12.4, 0.32, 3.0], "200 to 250": [8.5, 0.246, 7.5, 0.34, 6.9], "250 to 300": [6.3, 0.23, 4.9, 0.3, 9.9], "300 to 350": [6.1, 0.271, 5.3, 0.29, 15.2], "350 to 400": [6.6, 0.312, 6.2, 0.3, 16.0], "400 to 450": [6.6, 0.31, 5.7, 0.29, 12.1], "450 to 500": [6.8, 0.296, 5.2, 0.29, 11.3], "500 to 550": [6.5, 0.282, 4.4, 0.28, 8.4], "550 to 600": [5.4, 0.283, 3.3, 0.27, 5.4], "600 to 650": [4.0, 0.276, 2.2, 0.25, 3.3], "650 to 700": [3.2, 0.274, 1.5, 0.24, 2.1], "700 to 750": [3.3, 0.206, 1.1, 0.19, 1.4], "750 to 800": [2.6, 0.126, 0.5, 0.13, 1.3], "800 to 850": [1.0, 0.053, 0.1, 0.04, 0.9], "850 to 900": [0.2, 0.037, 0.0, 0.03, 0.2], "900 to 950": [0.1, 0.023, 0.0, 0.01, 0.1]}}, "dielectric_response": {"method": "Perturbation theory in r²SCAN+rVV10 by our DFT code, on a shifted 2×2×2 mesh, with the ions' part from the harmonic modes at Γ. One soft mode can dominate that part in a cell, so these are medians over every cell.", "known_error": "These weren't themselves checked against measurements. In 356 oxide cells both constants were a median 2% above those of a method in VASP, whose static constant erred by about 25% against measured oxides. That one was 1.6 to 1.8 times too high for five of nine films with much La or Zr, and only 0.4 to 0.6 of the four highest measured constants, those of Nb₂O₅, SrTa₂O₆, LaLuO₃ and a bismuth borate.", "electronic_dielectric_constant": 4.88, "static_dielectric_constant": 21.8, "mean_born_charges_e": {"Hf": 4.77, "La": 4.34, "N": -3.16, "O": -2.59, "Y": 3.9}}, "notes_on_the_results": {"remarks": ["2 of the 6 melts showed Bragg peaks at first, and ended amorphous only when cooled again, faster."]}, "run_times": ["r²SCAN+rVV10 relaxation, perturbation theory with a field and Allen–Feldman sums in our DFT code, 6 runs (99 to 102 atoms): 707 to 1,108 s each on 16 vCPUs (AMD EPYC)."]}